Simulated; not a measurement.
{"formula": "EuNp(PO4)2", "space_group": "P-1", "property": "relaxed structure and formation energy", "method": {"name": "r²SCAN+U (U = 1 eV on Np)", "program": "dft", "known_error": "On 18 oxides and halides of Np and Pu in our tests, each left out of the fit of its elements' energies, it missed measured formation enthalpies by 0.04 eV per atom on average, but, partly against estimated enthalpies, it put some halides 0.05 to 0.27 too low."}, "notes": ["A learned potential took the relaxation's first steps, and DFT finished it. No distortion of lower symmetry was looked for, except any that an order of spins or orbitals brings, so the crystal may be unstable against one.", "The values with spin–orbit coupling rest on a further run, with no atom moved and the spins started along c. All the others leave it out.", "The hull is built from a list of measured and predicted phases of these elements, in the same method. Most of those were relaxed by a learned potential and then loosely by DFT, which in a few left the potential's cell as it was.", "The energies of the metals with a U, and of O₂, F₂ and Cl₂, each have a shift that is fitted to measured formation enthalpies.", "The states at the Fermi level are averaged over about 0.1 eV.", "A label such as P1 counts that element's sites, in the structure's order.", "r²SCAN can make the volume of a compound of divalent Eu 5% too small. It also binds trivalent Eu too weakly, by about 0.6 eV for each Eu atom beyond its usual error, in our test against measurement.", "The moments on neptunium are the spins alone, without the orbital moment, which opposes the spin and is usually as large or larger. The real moments on neptunium, and their order, may be quite different, or they may vanish.", "Neptunium has no stable isotope, so this crystal is radioactive.", "The formation energy isn't corrected for spin–orbit coupling.", "r²SCAN+U can choose the wrong magnetic order, or give one to a crystal that really has none."], "caution": "Some of these results are doubtful; see the notes after them.", "values": {"formation_energy_eV_per_atom": -3.171, "energy_above_hull_meV_per_atom": 0, "band_gap_eV": 0.0, "states_at_fermi_level_per_eV_per_atom": 0.81, "unenhanced_sommerfeld_coefficient_mJ_per_K2_per_mol_of_atoms": 1.9, "density_g_per_cm3": 6.57, "volume_Å3_per_atom": 12.19, "magnetic_order": "ferromagnetic", "kind_of_order_is_decided_in_this_method": false, "net_moment_μB_per_formula_unit": 10.0, "band_gap_with_spin_orbit_eV": 0.0, "states_at_fermi_level_with_spin_orbit_per_eV_per_atom": 0.82, "dimensions_of_bonding": 3, "is_polar": false, "nearest_neighbours_Å": {"P–O": 1.53, "Np–O": 2.4, "Eu–O": 2.44}, "neighbours": {"Eu": "9 O at 2.44 to 2.82 Å [1 more O at 3.30 Å]", "Np": "10 O (9 at 2.40 to 2.70 and 1 at 3.05 Å)", "P1 and P2": "4 O at 1.53 to 1.55 Å", "O1": "1 P at 1.55 Å, 2 Eu at 2.58 and 2.61 Å and 1 Np at 2.70 Å", "O2, O4, O5 and O7": "1 P at 1.53 to 1.54 Å, 1 Eu at 2.44 to 2.52 Å and 1 Np at 2.40 to 2.50 Å", "O3": "1 P at 1.53 Å, 2 Eu at 2.47 and 2.54 Å and 1 Np at 3.05 Å", "O6": "1 P at 1.54 Å and 2 Np at 2.42 and 2.58 Å", "O8": "1 P at 1.55 Å, 2 Np at 2.53 and 2.64 Å and 1 Eu at 2.82 Å"}, "shortest_distances_of_other_pairs_Å": {"Eu–P": 3.14, "Np–P": 3.19, "Eu–Np": 3.98}, "lowest_mixture_of_other_formulas": [{"formula": "EuPO4", "space_group": "P2_1/c", "share_of_atoms": 0.5, "formation_energy_eV_per_atom": -3.071, "structure_is_from": "the Materials Project"}, {"formula": "NpPO4", "space_group": "P2_1/c", "share_of_atoms": 0.5, "formation_energy_eV_per_atom": -3.19, "structure_is_by_analogy": true}], "energy_above_that_mixture_meV_per_atom": -40}, "structure": {"cell": {"a": 6.41, "b": 6.744, "c": 6.966, "alpha": 89.46, "beta": 89.66, "gamma": 76.27}, "sites": [["Eu", "2i", 0.0961, 0.2147, 0.1559], ["Np", "2i", 0.3947, 0.2806, 0.6656], ["P", "2i", 0.1149, 0.6953, 0.3404], ["P", "2i", 0.3895, 0.8034, 0.8335], ["O", "2i", 0.0003, 0.6131, 0.1747], ["O", "2i", 0.0592, 0.2417, 0.5046], ["O", "2i", 0.1961, 0.9774, 0.8848], ["O", "2i", 0.2208, 0.868, 0.2806], ["O", "2i", 0.296, 0.62, 0.7913], ["O", "2i", 0.3103, 0.5281, 0.4068], ["O", "2i", 0.4399, 0.2463, 0.007], ["O", "2i", 0.4973, 0.1218, 0.341]], "relaxed_in": "r²SCAN+U (U = 1 eV on Np)", "before_relaxation": {"source": "a guess, made by putting other elements into another crystal's structure, and relaxing or resizing it with learned potentials", "space_group": "P-1", "cell": {"a": 6.391, "b": 6.73, "c": 6.959, "alpha": 89.27, "beta": 89.74, "gamma": 76.23}, "sites": [["Eu", "2i", 0.0929, 0.2165, 0.1538], ["Np", "2i", 0.3963, 0.2789, 0.6636], ["P", "2i", 0.1141, 0.6943, 0.341], ["P", "2i", 0.3915, 0.8017, 0.836], ["O", "2i", 0.0005, 0.6132, 0.1749], ["O", "2i", 0.0611, 0.2449, 0.5058], ["O", "2i", 0.1957, 0.9739, 0.8865], ["O", "2i", 0.2207, 0.8678, 0.2832], ["O", "2i", 0.3023, 0.6159, 0.793], ["O", "2i", 0.3115, 0.5283, 0.4079], ["O", "2i", 0.439, 0.2452, 0.0043], ["O", "2i", 0.4976, 0.1202, 0.3392]]}}, "notes_on_the_results": {"notes": ["Through its 9 O, Eu shares a face with 1 Np, edges with 2 Eu, 3 Np and 2 P, and corners with 1 Np and 5 P. Through its 10 O, Np shares a face with 1 Eu, edges with 3 Eu, 2 Np and 3 P, and corners with 1 Eu and 4 P. Through its 4 O, P1 shares edges with 2 Np, and corners with 4 Eu and 1 Np. Through its 4 O, P2 shares edges with 2 Eu and 1 Np, and corners with 1 Eu and 3 Np.", "The formation energy is relative to distorted bcc Eu (antiferromagnetic in r²SCAN), Np's fitted energy, black P (measured enthalpies usually start from red P or else from white P, which lies higher) and O₂'s fitted energy.", "Learned potentials relaxed some other structures of this formula and put them higher, and DFT didn't calculate them. The nearest is in space group C2/c, and is estimated to lie about 70 meV per atom higher.", "The relaxed crystal is itself among the listed phases, one built by analogy with a form of CaNpP₂O₈.", "Its Eu has a moment of about 6 μB, which marks it as trivalent, or nearly so. The real trivalent ion has no moment in its ground state, since its orbital moment, which is left out here, cancels its spin. r²SCAN+U also puts its one empty majority-spin 4f level at or just above the Fermi level, which closes any real gap or makes it far too narrow.", "The magnetic order is undecided, since the lowest states are too close to rank with confidence.", "Occupations of the f shells' natural orbitals, out of 1 for each spin, with U = 1 eV on Np: Np, majority 1.00 × 3, 0.61, 0.05 × 2, 0.04 and minority 0.05, 0.04, 0.03, 0.02 × 2, 0.01 × 2. These 5f orbitals are found without spin–orbit coupling, which would mix them, so the real states are combinations of them.", "The electrons with a U may settle in several states, and this is the lowest that a search found in this cell.", "Its Fermi level lies less than 0.1 eV above a gap of about 0.4 eV, with 2 electrons between them for every 24 atoms, and less than 0.1 eV below a gap of about 1.9 eV, with 2 holes between them for every 24 atoms. r²SCAN puts europium's filled 4f states too high, which often closes a gap, and then makes its magnetic order unreliable. In that functional the crystal's electrons nearly fill whole bands, so the real one may well be a semiconductor."]}, "run_times": {"relaxation_and_ground_state": ["The learned potential PET-OMat, first guess at the structure, which DFT may not use (24 atoms): 10 s on 4 vCPUs (Intel Xeon).", "r²SCAN+U single point, 43 runs (spin-polarised): from 66 s (24 atoms, 3×3×3 k-mesh, light settings) to 25 min (48 atoms, 36 k-points, light settings) on 16 vCPUs, summing to 5.4 h.", "r²SCAN+U single point, 7 runs (spin-polarised): from 10 min to 34 min (both of those: 48 atoms, 192 k-points) on 32 vCPUs, summing to 2.4 h.", "r²SCAN+U search for the lowest filling of the orbitals, 2 runs (24 atoms, 12 k-points, spin-polarised, light settings): 2.9 to 8.5 min each on 4 vCPUs (Intel Xeon).", "r²SCAN+U relaxation, 2 runs (24 atoms, spin-polarised, 7 steps): 19 min (144 k-points) and 36 min (384 k-points) on 16 vCPUs (Intel Xeon).", "r²SCAN+U relaxation, 5 runs (spin-polarised): from 20 min (48 atoms, 80 k-points, 6 steps) to 2.6 h (48 atoms, 192 k-points, 6 steps) on 32 vCPUs, summing to 4.6 h.", "r²SCAN+U single point, with its SCF unconverged, 15 runs (spin-polarised): from 3.0 min (24 atoms, 72 k-points, light settings) to 2.3 h (48 atoms, 45 k-points, light settings) on 16 vCPUs, summing to 6.8 h.", "r²SCAN+U single point, with its SCF unconverged, 2 runs (48 atoms, 192 k-points, spin-polarised): 6.8 to 7.5 min each on 32 vCPUs.", "r²SCAN+U relaxation, with its SCF unconverged, 4 runs (spin-polarised): from 3.5 min to 11 min (both of those: 24 atoms, 144 k-points) on 16 vCPUs, summing to 34 min.", "r²SCAN+U relaxation, with its SCF unconverged (48 atoms, 192 k-points, spin-polarised): 7.3 min on 32 vCPUs (AMD EPYC).", "r²SCAN+U single point with band energies, with its SCF unconverged, 2 runs (24 atoms, 384 k-points, spin-polarised): 17 min (bands at 384 k-points) and 20 min (bands at 37 k-points) on 16 vCPUs (Intel Xeon).", "r²SCAN+U single point with band energies, 2 runs (24 atoms, 384 k-points, spin-polarised): 19 min (bands at 37 k-points) and 39 min (bands at 384 k-points) on 16 vCPUs (Intel Xeon).", "r²SCAN+U single point with density of states, with its SCF unconverged (24 atoms, 72 k-points, 576-point k-mesh for the density of states, spin-polarised): 4.8 min on 16 vCPUs (Intel Xeon).", "r²SCAN+U single point with density of states (24 atoms, 72 k-points, 576-point k-mesh for the density of states, spin-polarised): 6.3 min on 32 vCPUs (Intel Xeon).", "r²SCAN+U+SOC single point with density of states (24 atoms, 72 k-points, 576-point k-mesh for the density of states): 28 min on 32 vCPUs (Intel Xeon).", "Together these used 502 vCPU-hours."]}}